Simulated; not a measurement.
{"formula": "Y2Zr4Ga3N3", "space_group": "C2/c", "property": "electric field gradients and quadrupole couplings", "method": {"name": "r²SCAN", "program": "dft", "known_error": "In our tests on 74 crystals, 83 quadrupole couplings of various elements lay typically 10% from the measured ones, and within 25% four times in five, though small ones can be far off."}, "notes": ["The gradients are for atoms at rest. Vzz is the tensor's principal value of largest size. A coupling is the size of eQVzz/h, for the isotope's tabulated quadrupole moment Q (Stone, IAEA, INDC(NDS)-0833, 2021). A site's number counts its element's sites in the structure's order."], "caution": "Some of these results are doubtful; see the notes after them.", "values": {"sites": {"Y": {"Vzz_1e21_V_per_m2": 4.13, "asymmetry": 0.1}, "Zr1": {"Vzz_1e21_V_per_m2": 1.95, "asymmetry": 0.22, "isotope": "91Zr", "quadrupole_coupling_size_MHz": 8.29, "highest_NQR_line_MHz": 2.46}, "Zr2": {"Vzz_1e21_V_per_m2": 2.01, "asymmetry": 0.15, "isotope": "91Zr", "quadrupole_coupling_size_MHz": 8.57, "highest_NQR_line_MHz": 2.56}, "Ga1": {"Vzz_1e21_V_per_m2": -14.6, "asymmetry": 0.13, "Vzz_axis": "at 36° to its shortest bond (to Zr)", "isotope": "69Ga", "quadrupole_coupling_size_MHz": 60.4, "highest_NQR_line_MHz": 30.3}, "Ga2": {"Vzz_1e21_V_per_m2": -14.9, "asymmetry": 0.15, "Vzz_axis": "at 34° to its shortest bond (to Zr)", "isotope": "69Ga", "quadrupole_coupling_size_MHz": 61.7, "highest_NQR_line_MHz": 31.0}, "N1": {"Vzz_1e21_V_per_m2": 0.87, "asymmetry": 0.1, "isotope": "14N", "quadrupole_coupling_size_MHz": 0.429, "highest_NQR_line_MHz": 0.332}, "N2": {"Vzz_1e21_V_per_m2": -0.73, "asymmetry": 0.1, "isotope": "14N", "quadrupole_coupling_size_MHz": 0.36, "highest_NQR_line_MHz": 0.279}}}, "structure": {"cell": {"a": 9.999, "b": 5.768, "c": 14.533, "beta": 103.4}, "sites": [["Y", "8f", 0.045, 0.0814, 0.8931], ["Zr", "8f", 0.1107, 0.4104, 0.0832], ["Zr", "8f", 0.2253, 0.4192, 0.4168], ["Ga", "4e", 0, 0.4542, 0.25], ["Ga", "8f", 0.2315, 0.147, 0.2508], ["N", "4c", 0.25, 0.25, 0], ["N", "8f", 0.0838, 0.2509, 0.4999]], "relaxed_in": "r²SCAN", "starting_structure": "a calculated one from the Open Quantum Materials Database"}, "ground_state": {"method": "r²SCAN", "program": "dft", "energy_above_hull_meV_per_atom": 54, "magnetic_order": "none"}, "notes_on_the_results": {"notes": ["By Löwdin's projections, Ga1's p orbital along the axis of Vzz holds 1.08 electrons, and the two across it 0.70 each on average; Ga2's p orbital along the axis of Vzz holds 1.08 electrons, and the two across it 0.70 each on average. These counts move charge from anions to cations, so they compare only between sites with like neighbours, and to about 0.03 electron. In our tests such counts followed large changes of a gradient, but not always those of about 10%.", "At Y, Zr1, Zr2, N1 and N2, a coarser mesh of k-points may change the gradient by up to a quarter, or by 0.04 × 10²¹ V/m² where it is small."]}, "run_times": {"this_property": ["r²SCAN single point with electric field gradients, 2 runs (24 atoms): 64 s (243 k-points) and 90 s (484 k-points) on 16 vCPUs (Intel Xeon).", "r²SCAN single point (24 atoms, 243 k-points): 28 s on 16 vCPUs (AMD EPYC).", "Together these used 49 vCPU-minutes."]}}